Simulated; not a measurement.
{"formula": "RbPuTiBr6", "space_group": "C2/c", "property": "magnetic ground state among collinear orders", "method": {"name": "r²SCAN+U (U = 1 eV on Pu and 1.4 eV on Ti)", "program": "dft", "known_error": "Our tests don't give its error for the magnetic order of a compound of Np or Pu, and it can choose the wrong order, or give one to a crystal that really has none."}, "notes": ["The moments are spins alone, and a site's is that within a sphere whose radius is about 0.4 of its atom's shortest bond.", "The values with spin–orbit coupling rest on a further run, with no atom moved and the spins started along c. All the others leave it out. A small change in an actinide's spin doesn't show that the coupling matters little.", "The crystal's structure is within 0.1 Å of space group P-31c.", "The moments on plutonium are the spins alone, without the orbital moment, which opposes the spin and is usually as large or larger. The real moments on plutonium, and their order, may be quite different, or they may vanish. With five 5f electrons plutonium's real moment is about 1 μB at most, and with six it is zero, so a larger spin here doesn't mean a larger real moment.", "In our tests on five chlorides and bromides, the gap in r²SCAN with a U was up to 1.5 eV too narrow.", "With a U, an order of the d orbitals can distort a crystal far more than it really does."], "caution": "Some of these results are doubtful; see the notes after them.", "values": {"magnetic_order": "ferromagnetic", "kind_of_order_is_decided_in_this_method": false, "net_moment_μB_per_formula_unit": 7.0, "magnetisation_T": 0.24, "site_moments_μB": {"Pu": 4.85, "Ti": 1.63}, "with_spin_orbit": {"sizes_of_spin_moments_μB": {"Pu": 4.67, "Ti": 1.64}, "net_spin_moment_μB_per_formula_unit": 6.86}, "without_it_on_the_same_k_points": {"sizes_of_spin_moments_μB": {"Pu": 4.85, "Ti": 1.63}, "net_spin_moment_μB_per_formula_unit": 7.0}, "list_of_orders": [{"order": "parallel spins", "energy_meV_per_magnetic_atom": 0}, {"order": "spins opposed in none of the Pu–Ti pairs at 4.17 Å, none at 4.20 Å and half at 7.59 Å", "energy_meV_per_magnetic_atom": 0.1}, {"order": "spins opposed in none of the Pu–Ti pairs at 4.17 Å, none at 4.20 Å and all at 7.59 Å", "energy_meV_per_magnetic_atom": 0.1}, {"order": "spins opposed in none of the Pu–Ti pairs at 4.17 Å, half at 4.20 Å and none at 7.59 Å", "energy_meV_per_magnetic_atom": 1.3}, {"order": "spins opposed in all of the Pu–Ti pairs at 4.17 Å, none at 4.20 Å and none at 7.59 Å", "energy_meV_per_magnetic_atom": 7.0}, {"order": "Pu opposed to Ti (spins opposed in all of the Pu–Ti pairs at 4.17 Å, all at 4.20 Å and all at 7.59 Å)", "energy_meV_per_magnetic_atom": 10.9}]}, "structure": {"cell": {"a": 7.245, "b": 12.588, "c": 15.181, "beta": 90.03}, "sites": [["Rb", "4a", 0, 0, 0], ["Pu", "4e", 0, 0.3347, 0.25], ["Ti", "4e", 0, 0.6658, 0.25], ["Br", "8f", 0.1285, 0.4919, 0.8575], ["Br", "8f", 0.168, 0.1879, 0.8561], ["Br", "8f", 0.1938, 0.1787, 0.3548]], "relaxed_in": "r²SCAN+U (U = 1 eV on Pu and 1.4 eV on Ti)", "starting_structure": "a calculated one from the Alexandria database"}, "ground_state": {"method": "r²SCAN+U", "program": "dft", "energy_above_hull_meV_per_atom": 21}, "notes_on_the_results": {"notes": ["By their coarse meshes of k-points, the list's energies can be several meV off.", "The crystal's relaxation began in space group P-31c with 18 atoms in the primitive cell, and didn't keep that symmetry.", "The magnetic order is undecided, since the lowest states are too close to rank with confidence. One of them has opposed spins and no net moment, and the values are for another.", "This is the lowest state found from 19 collinear starts. The list's distances and energies, per Pu or Ti atom, are from rougher runs with fewer k-points, on the structure relaxed from parallel spins. With the full k-points, and relaxed only where that promised a gain, the best other state (spins opposed in none of the pairs at 4.17 Å, none at 4.20 Å and all at 7.59 Å) lies within 0.1 meV per Pu or Ti atom of it. The list leaves out further states, from +1.3 up.", "The electrons with a U may settle in several states, and this is the lowest that a search found in this cell. The orbitals with a U have less symmetry than the starting structure, and the atoms were free to follow. A run that starts from free atoms' orbitals, with high parallel spins, ends instead in another insulating state. That lies 10 meV per atom above the lowest state that a search of the orbitals finds, with both on a starting guess that a learned potential had relaxed and DFT hadn't."]}}